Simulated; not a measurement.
{"material": "amorphous Sc₀.₉Lu₀.₁O₁.₅ on GaN", "family": "amorphous insulators on GaN and silicon carbide", "design": {"channel": "GaN", "host": "Sc", "guest": "Lu", "share": 0.1, "nitrogen": 0}, "what": "one cell of amorphous Sc₀.₉Lu₀.₁O₁.₅", "formula": "Lu4Sc38O63", "method": "Quenched from the melt with the learned potential PET-MAD, which also gave the vibrations, and relaxed with its cell in r²SCAN (our DFT code). The gap with vibrations is from one snapshot, so its difference from the gap at rest is noisy. A gap is at Γ. It passes over one filled level for every 20 anions, and up to as many empty ones that are spread over fewer than ten atoms. Our DFT code is version 0.2.0, and VASP is version 6.6.1, in our patched build r10. PET-MAD gives forces in two ways, as the gradient of its energy and by a quicker direct prediction, which needn't agree with it. This cell was quenched with the gradient, and the glasses in the method's own check against measurements with the direct forces. The optical permittivity is from r²SCAN in VASP.", "check_against_measurements": {"summary": "Barriers for holes were compared with 18 photoemission values from three groups, mostly of simple oxides on GaN. A change of insulator within one group's values was 0.63 eV off, against 1.03 eV for predicting no change, but among the metal oxides alone it was hardly better than predicting no change. Barriers for electrons failed the same check (1.6 eV off, no better than no change), and oxynitrides, the interface's own dipole and the other properties are unchecked.", "properties": {"barrier for holes": {"bar": "missed, with an error in a change of 0.63 eV, where 0.5 was allowed and predicting no change gives 1.03", "least_change_taken_as_resolved": "0.65 eV"}}, "failed": {"barrier for electrons": "an error in a change of 1.63 eV, against a bar of 0.50 and 1.60 for predicting no change"}}, "known_limit": "Against 12 measured cases on GaN and SiC, ten of this method's conduction edges were within about 0.8 eV, as often high as low. MgO's was about 3 eV too low, and that of an oxide of Al and Ti 1.5 eV too high. So a change in the barrier for electrons between insulators was no better than predicting none.", "caveats": ["By our own rule, a cell is partly crystallised if its cations' strongest Bragg peak is over half a perfect crystal's. Glassy ones have 0.15 to 0.4 of it, and some lie between.", "The hybrid's gaps of these glasses can miss those of real films by about 2 eV either way. Silica's is 9.9 eV against a measured 8.9 (Afanas'ev and Stesmans, 2000), and MgO's barriers on GaN are 2.3 eV for holes and 0.1 for electrons, against a measured 1.2 and 2.8 (Supardan and colleagues, 2019)."], "quench_ps": 14.1, "partly_crystallised": false, "density_g_cm3": 4.234, "optical_permittivity_zz": 4.072, "gap_ev": {"r2scan": 4.272, "hse06": 5.484, "dielectric_dependent_pbe0": 6.194, "dielectric_dependent_pbe0_with_vibrations": 5.754}, "cations": {"Lu": {"anions_around": 6.0, "median_bond_angstrom": 2.209}, "Sc": {"anions_around": 5.737, "median_bond_angstrom": 2.103}}, "largest_force_left_ev_angstrom": 0.026, "structure_from_learned_potential": {"lattice_angstrom": [[11.031, 0.0, 0.0], [0.0, 11.031, 0.0], [0.0, 0.0, 11.031]], "sites_fractional": [["O", 0.0967, 0.1746, 0.6246], ["Sc", 0.2981, 0.2525, 0.1657], ["Sc", 0.2001, 0.1963, 0.4634], ["Sc", 0.0857, 0.7711, 0.9965], ["Sc", 0.3822, 0.8334, 0.1601], ["O", 0.9397, 0.0881, 0.873], ["O", 0.559, 0.3122, 0.504], ["Sc", 0.7854, 0.3315, 0.0647], ["O", 0.3375, 0.6564, 0.1561], ["O", 0.7816, 0.8775, 0.401], ["Sc", 0.8669, 0.5624, 0.5533], ["O", 0.1337, 0.3492, 0.1749], ["O", 0.8964, 0.487, 0.0804], ["Sc", 0.906, 0.8786, 0.5427], ["O", 0.0762, 0.6403, 0.1953], ["O", 0.0212, 0.8336, 0.3872], ["O", 0.7655, 0.969, 0.1871], ["O", 0.8257, 0.3523, 0.253], ["O", 0.0128, 0.5779, 0.433], ["Sc", 0.1997, 0.2842, 0.7445], ["O", 0.2228, 0.7512, 0.5136], ["O", 0.5346, 0.9398, 0.2607], ["Sc", 0.778, 0.0506, 0.7658], ["O", 0.7657, 0.8787, 0.6755], ["O", 0.5269, 0.4587, 0.3269], ["O", 0.7592, 0.5346, 0.4053], ["O", 0.042, 0.8426, 0.8316], ["Sc", 0.9812, 0.2392, 0.275], ["O", 0.31, 0.0439, 0.4876], ["O", 0.829, 0.3967, 0.8902], ["O", 0.8453, 0.1644, 0.3998], ["Sc", 0.5902, 0.8315, 0.91], ["Sc", 0.2097, 0.5175, 0.1332], ["Sc", 0.4943, 0.5568, 0.166], ["O", 0.7588, 0.2137, 0.6653], ["O", 0.1838, 0.1302, 0.07], ["O", 0.4716, 0.9382, 0.0011], ["O", 0.5851, 0.0545, 0.4952], ["Sc", 0.3978, 0.4059, 0.4563], ["O", 0.1401, 0.5391, 0.6877], ["Sc", 0.6516, 0.8032, 0.2398], ["Sc", 0.3158, 0.0464, 0.9669], ["O", 0.5932, 0.0445, 0.7434], ["O", 0.2462, 0.8526, 0.2885], ["O", 0.7103, 0.5454, 0.6464], ["O", 0.2512, 0.5201, 0.3945], ["Sc", 0.1167, 0.7334, 0.6784], ["Lu", 0.3867, 0.7301, 0.6025], ["O", 0.0784, 0.3442, 0.8687], ["Sc", 0.0625, 0.0254, 0.7403], ["Sc", 0.5781, 0.2022, 0.6464], ["Sc", 0.9854, 0.4944, 0.9243], ["O", 0.0014, 0.9113, 0.1071], ["O", 0.9237, 0.6718, 0.9436], ["Sc", 0.6634, 0.3412, 0.3545], ["Sc", 0.5713, 0.598, 0.752], ["O", 0.4599, 0.5561, 0.5806], ["Sc", 0.0562, 0.1999, 0.9666], ["O", 0.931, 0.1923, 0.0998], ["O", 0.5985, 0.7323, 0.0737], ["Sc", 0.1629, 0.6798, 0.3503], ["Sc", 0.8438, 0.0365, 0.0357], ["O", 0.1557, 0.5829, 0.9656], ["O", 0.5214, 0.7848, 0.7431], ["O", 0.4562, 0.5612, 0.8837], ["Sc", 0.8543, 0.7755, 0.81], ["Sc", 0.9075, 0.8473, 0.2514], ["O", 0.2657, 0.3366, 0.5713], ["O", 0.9143, 0.4005, 0.6155], ["Lu", 0.4815, 0.3697, 0.9358], ["O", 0.0881, 0.9072, 0.6071], ["O", 0.3528, 0.0618, 0.1987], ["Sc", 0.1256, 0.4597, 0.5198], ["Sc", 0.7135, 0.0486, 0.359], ["Sc", 0.2763, 0.5532, 0.8285], ["Lu", 0.9083, 0.5383, 0.2665], ["Sc", 0.9248, 0.2186, 0.5587], ["Sc", 0.7594, 0.3844, 0.7305], ["O", 0.761, 0.916, 0.9133], ["O", 0.0509, 0.3097, 0.4291], ["O", 0.3702, 0.4183, 0.1099], ["Sc", 0.4414, 0.0837, 0.3642], ["Sc", 0.7521, 0.616, 0.0303], ["O", 0.7072, 0.1648, 0.0133], ["O", 0.4239, 0.193, 0.0132], ["Sc", 0.593, 0.6048, 0.4502], ["O", 0.7008, 0.676, 0.8631], ["O", 0.3417, 0.2529, 0.3502], ["O", 0.201, 0.114, 0.8346], ["O", 0.324, 0.373, 0.8279], ["Lu", 0.5575, 0.0831, 0.1076], ["O", 0.5409, 0.6808, 0.2948], ["O", 0.5836, 0.3461, 0.7708], ["O", 0.6003, 0.1817, 0.2762], ["O", 0.238, 0.8836, 0.041], ["Sc", 0.6023, 0.9079, 0.6126], ["O", 0.6382, 0.4621, 0.0678], ["O", 0.5479, 0.7754, 0.5061], ["Sc", 0.1626, 0.9884, 0.1846], ["Sc", 0.1784, 0.9236, 0.4501], ["O", 0.8122, 0.6997, 0.1985], ["O", 0.9065, 0.0433, 0.6302], ["O", 0.9281, 0.7147, 0.6427], ["O", 0.2754, 0.7236, 0.762], ["O", 0.1049, 0.0846, 0.3337]]}, "structure_after_r2scan": {"lattice_angstrom": [[11.129, -0.062, -0.065], [-0.062, 10.882, -0.154], [-0.065, -0.154, 11.067]], "sites_fractional": [["O", 0.0924, 0.1763, 0.6232], ["Sc", 0.3104, 0.2527, 0.1558], ["Sc", 0.1944, 0.1979, 0.4591], ["Sc", 0.085, 0.774, 0.9922], ["Sc", 0.3812, 0.8424, 0.1672], ["O", 0.944, 0.0942, 0.8847], ["O", 0.5525, 0.3083, 0.4995], ["Sc", 0.7878, 0.3263, 0.066], ["O", 0.3495, 0.6602, 0.1594], ["O", 0.7807, 0.8746, 0.3996], ["Sc", 0.8658, 0.5645, 0.5454], ["O", 0.1545, 0.3473, 0.1269], ["O", 0.9212, 0.4621, 0.0803], ["Sc", 0.9011, 0.8821, 0.5474], ["O", 0.0845, 0.6289, 0.1965], ["O", 0.0173, 0.8271, 0.3922], ["O", 0.7711, 0.9712, 0.1886], ["O", 0.8166, 0.3455, 0.2532], ["O", 0.0123, 0.5739, 0.4308], ["Sc", 0.2012, 0.2765, 0.7458], ["O", 0.2187, 0.7563, 0.5179], ["O", 0.5426, 0.9392, 0.2587], ["Sc", 0.7751, 0.0573, 0.7791], ["O", 0.7613, 0.8801, 0.6768], ["O", 0.5215, 0.4634, 0.3322], ["O", 0.7586, 0.5348, 0.3984], ["O", 0.0374, 0.8465, 0.8325], ["Sc", 0.9522, 0.2174, 0.2953], ["O", 0.3051, 0.0506, 0.4824], ["O", 0.8142, 0.4317, 0.8931], ["O", 0.8334, 0.1578, 0.4151], ["Sc", 0.588, 0.815, 0.9122], ["Sc", 0.2209, 0.5246, 0.1223], ["Sc", 0.5047, 0.5602, 0.1669], ["O", 0.7575, 0.2218, 0.6751], ["O", 0.1922, 0.1216, 0.0612], ["O", 0.4746, 0.9288, 0.0047], ["O", 0.58, 0.0552, 0.4991], ["Sc", 0.3932, 0.4084, 0.4568], ["O", 0.1394, 0.5471, 0.6883], ["Sc", 0.6617, 0.8, 0.2257], ["Sc", 0.3187, 0.0355, 0.959], ["O", 0.5919, 0.0546, 0.746], ["O", 0.2395, 0.8526, 0.2902], ["O", 0.7061, 0.551, 0.6314], ["O", 0.2494, 0.5208, 0.4026], ["Sc", 0.1147, 0.7413, 0.6794], ["Lu", 0.3829, 0.7294, 0.605], ["O", 0.0693, 0.3374, 0.859], ["Sc", 0.0602, 0.0304, 0.751], ["Sc", 0.5804, 0.2058, 0.6434], ["Sc", 0.9908, 0.4937, 0.9194], ["O", 0.003, 0.9077, 0.109], ["O", 0.9235, 0.6696, 0.9421], ["Sc", 0.6559, 0.3453, 0.3528], ["Sc", 0.5653, 0.5811, 0.7453], ["O", 0.4571, 0.5547, 0.5828], ["Sc", 0.0663, 0.2282, 0.0004], ["O", 0.9344, 0.1872, 0.1136], ["O", 0.6082, 0.7149, 0.0687], ["Sc", 0.159, 0.6776, 0.3544], ["Sc", 0.857, 0.0287, 0.0361], ["O", 0.1583, 0.5899, 0.9614], ["O", 0.5207, 0.782, 0.7437], ["O", 0.4555, 0.5683, 0.8851], ["Sc", 0.8494, 0.7733, 0.8079], ["Sc", 0.9094, 0.8482, 0.2551], ["O", 0.2625, 0.3371, 0.5719], ["O", 0.9135, 0.4074, 0.619], ["Lu", 0.4795, 0.3726, 0.9348], ["O", 0.0809, 0.9138, 0.6091], ["O", 0.3531, 0.0536, 0.2006], ["Sc", 0.1236, 0.4602, 0.5233], ["Sc", 0.7003, 0.0394, 0.3614], ["Sc", 0.2769, 0.5621, 0.8261], ["Lu", 0.9105, 0.5343, 0.2614], ["Sc", 0.9212, 0.2197, 0.5718], ["Sc", 0.7602, 0.3989, 0.7288], ["O", 0.7585, 0.9112, 0.9142], ["O", 0.0434, 0.3083, 0.4264], ["O", 0.3841, 0.4206, 0.1086], ["Sc", 0.4382, 0.0901, 0.3642], ["Sc", 0.7571, 0.6002, 0.0148], ["O", 0.7163, 0.1589, 0.0054], ["O", 0.4301, 0.1883, 0.0118], ["Sc", 0.5956, 0.6095, 0.4535], ["O", 0.7009, 0.6672, 0.8544], ["O", 0.334, 0.2555, 0.3445], ["O", 0.221, 0.1045, 0.8201], ["O", 0.3186, 0.3775, 0.8346], ["Lu", 0.5668, 0.0809, 0.1022], ["O", 0.5605, 0.6823, 0.2958], ["O", 0.5817, 0.3701, 0.7648], ["O", 0.5957, 0.1813, 0.2744], ["O", 0.2385, 0.8793, 0.0413], ["Sc", 0.5972, 0.909, 0.6206], ["O", 0.6443, 0.4531, 0.0718], ["O", 0.5356, 0.7798, 0.507], ["Sc", 0.1639, 0.9891, 0.1836], ["Sc", 0.172, 0.9253, 0.4531], ["O", 0.8219, 0.6952, 0.191], ["O", 0.9014, 0.0479, 0.645], ["O", 0.9256, 0.7172, 0.6412], ["O", 0.273, 0.7358, 0.7654], ["O", 0.0926, 0.0779, 0.3342]]}, "run_times": ["r²SCAN and HSE06 on the channel's crystal in our DFT code (4 atoms): 11 s on 16 vCPUs (Intel Xeon).", "melt and quench of the insulator on the channel with PET-MAD, 10 runs (287 atoms): 831 to 2,193 s each on 16 vCPUs (AMD EPYC, Intel Xeon).", "r²SCAN relaxation of the stack in our DFT code, 10 runs (377 atoms): 356 to 1,057 s each on 16 vCPUs (AMD EPYC, Intel Xeon).", "melt, quench and vibrations of the glass with PET-MAD, on its energy's gradient, 6 runs (105 atoms): 2,833 to 3,141 s each on 4 vCPUs (AMD EPYC).", "r²SCAN relaxation of the glass in our DFT code, 6 runs (105 atoms): 116 to 1,113 s each on 16 vCPUs (AMD EPYC, Intel Xeon).", "levels of the glass in our DFT code, once with HSE06 and twice with dielectric-dependent PBE0, 6 runs (105 atoms): 228 to 482 s each on 16 vCPUs (AMD EPYC, Intel Xeon)."]}